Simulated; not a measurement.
{"formula": "In2Te3", "space_group": "C2/m", "property": "orbital make-up of the electronic states", "method": {"name": "r²SCAN+rVV10, with Löwdin's projections of the states", "program": "our DFT code", "known_error": "In our tests on 61 crystals, our DFT code and VASP agreed within 0.05 eV on a centre and 1 point on a share nine times in ten, but another choice of orbitals often changes a share by 10 to 60% of itself, and typically moves a centre by 0.1 eV, or by 0.3 for an early metal's d and 0.7 for a metal's p."}, "notes": ["Our DFT code projects the states on free atoms' orbitals, made orthogonal by Löwdin's method, and our own script averages over energy, so counts and shares are approximate.", "A shell's centre is the mean energy of the middle 80% of its filled states, over all its element's atoms, and its marks are the means around their 10% and 90% points. Its count includes its share of the bonds, so a formally empty shell has one too.", "Energies are from the valence-band top, and states are counted down to −17 eV. A shell may have gaps between its marks, so its centre is a mean and needn't be a level. Weight in a distant band can pull a mark far out, and the centre too.", "The shares of the highest filled and the lowest empty state are means over any states that are degenerate with them. Those within 0.3 eV can differ, since a flatter band nearby can outweigh that state.", "The rest of the states lies in shells that aren't named, such as most elements' outer s, or in no orbital, as between the atoms.", "These states are calculated without spin–orbit coupling, which would split In 5p and Te 5p.", "The remaining notes are on the crystal's structure and ground state.", "Without spin–orbit coupling, a narrow gap in r²SCAN+rVV10 of a compound of Sb, Te, Hg or Tl can be too wide as well as too narrow."], "caution": "The crystal's structure or ground state is in some doubt; see the notes after the results.", "structure": {"cell": {"a": 15.376, "b": 4.34, "c": 10.942, "beta": 103.66}, "sites": [["In", "4i", 0.1497, 0, 0.3879], ["In", "4i", 0.3041, 0, 0.1353], ["Te", "4i", 0.1253, 0, 0.9773], ["Te", "4i", 0.3372, 0, 0.3981], ["Te", "4i", 0.4333, 0, 0.7541]], "relaxed_in": "r²SCAN+rVV10", "starting_structure": "a calculated one from the Alexandria database"}, "values": {"filled_shells": {"In 5s": {"electrons_per_atom": 1.2, "centre_eV": -5.68, "lower_mark_eV": -10.6, "upper_mark_eV": -3.0}, "In 5p": {"electrons_per_atom": 1.7, "centre_eV": null, "lower_mark_eV": null, "upper_mark_eV": -1.2}, "Te 5s": {"electrons_per_atom": 1.8, "centre_eV": -10.68, "lower_mark_eV": -11.8, "upper_mark_eV": -6.5}, "Te 5p": {"electrons_per_atom": 4.3, "centre_eV": -2.17, "lower_mark_eV": -5.0, "upper_mark_eV": -0.5}}, "shares_within_0.3_eV_of_the_valence_band_top_percent": {"Te 5p": 90, "In 5p": 6, "Te 5s": 2, "In 5s": 1, "the rest": 2}, "shares_within_0.3_eV_of_the_conduction_band_bottom_percent": {"Te 5p": 51, "In 5s": 36, "In 5p": 7, "Te 5s": 4, "the rest": 3}, "shares_of_the_highest_filled_state_percent": {"Te 5p": 92, "In 5p": 4, "In 5s": 1, "Te 5s": 1, "the rest": 2}, "shares_of_the_lowest_empty_state_percent": {"Te 5p": 50, "In 5s": 40, "In 5p": 4, "Te 5s": 4, "the rest": 3}}, "ground_state": {"method": "r²SCAN+rVV10", "program": "our DFT code", "energy_above_hull_meV_per_atom": 89, "magnetic_order": "none"}, "notes_on_the_results": {"notes": ["Part of In 5p lies far down, among the s bands, which pull its lower mark down to −11.1 eV, and can pull its centre too, which comes out at −4.46 eV, so neither is given as a value.", "The remaining notes are on the crystal's structure and ground state.", "The crystal lies 89 meV per atom above another structure of this formula, one from our own calculations in space group Cc."]}, "run_times": {"this_property": ["Our DFT code, r²SCAN+rVV10 single point with density of states (10 atoms, 147 k-points, 1,014-point k-mesh for the density of states): 77 s on 16 vCPUs (Intel Xeon)."]}}